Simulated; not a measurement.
{"formula": "Ti2Sn3", "space_group": "Cmce", "property": "Bader charges", "method": {"name": "r²SCAN, with Bader's analysis of the density", "program": "our DFT code", "known_error": "In our tests on over 100 crystals, our DFT code's and VASP's mean charges of an element differed by 0.01 e in the median, and by about 0.3 e at most, in perchlorates, where our DFT code's match a calculation with all the electrons."}, "notes": ["Sites are numbered by element in the order of the structure's list, and are given only where an element's atoms differ by 0.05 e or more.", "A Bader charge is not an oxidation state: in a salt it's usually smaller, and in an alloy it also counts how the atoms share the space.", "Our own script averages the atoms' charges, and gives any maximum of the density on a bond between two like atoms of a non-metal or metalloid to those atoms.", "Electrons between the atoms, as in an electride, count as an atom's unless the density has a maximum there.", "The values leave out spin–orbit coupling."], "values": {"mean_charges_e": {"Ti": 0.98, "Sn": -0.65}, "charges_of_unlike_sites_e": {"Ti1": 0.94, "Ti2": 1.02, "Sn1": -0.69, "Sn2": -0.61, "Sn3": -0.66}, "mean_basin_volumes_Å3": {"Ti": 12.7, "Sn": 26.4}}, "structure": {"cell": {"a": 5.967, "b": 19.99, "c": 7.022}, "sites": [["Ti", "8e", 0.25, 0.1631, 0.25], ["Ti", "8f", 0, 0.0807, 0.5472], ["Sn", "8e", 0.25, 0.0202, 0.25], ["Sn", "8f", 0, 0.1213, 0.9263], ["Sn", "8f", 0, 0.2244, 0.5713]], "relaxed_in": "r²SCAN", "starting_structure": "a measured one from the Crystallography Open Database"}, "ground_state": {"method": "r²SCAN", "program": "our DFT code", "energy_above_hull_meV_per_atom": 0, "magnetic_order": "none"}, "run_times": {"this_property": ["Our DFT code, r²SCAN single point with Bader charges (20 atoms, 216 k-points): 27 s on 16 vCPUs (Intel Xeon)."]}}